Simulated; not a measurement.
{"formula": "C28H18Cl6", "space_group": "P-1", "property": "electric field gradients and quadrupole couplings", "method": {"name": "r²SCAN+rVV10", "program": "dft", "known_error": "In our tests on 74 crystals, 83 quadrupole couplings of various elements lay typically 10% from the measured ones, and within 25% four times in five, though small ones can be far off."}, "notes": ["The gradients are for atoms at rest. Vzz is the tensor's principal value of largest size. A coupling is the size of eQVzz/h, for the isotope's tabulated quadrupole moment Q (Stone, IAEA, INDC(NDS)-0833, 2021). A site's number counts its element's sites in the structure's order.", "Our tests had no ²H. Where water or a CH₃, NH₃ or NH₄ group turns, a measured coupling is an average, and can be far smaller.", "The remaining notes are on the crystal's structure and ground state.", "In a crystal of molecules, the gap in r²SCAN+rVV10 was typically 35 to 45% narrower than by G₀W₀ in our tests."], "structure": {"cell": {"a": 7.666, "b": 9.055, "c": 10.222, "alpha": 66.94, "beta": 88.4, "gamma": 66.82}, "sites": [["C", "2i", -0.0006, 0.3555, 0.4244], ["C", "2i", 0.0322, 0.2068, 0.5505], ["C", "2i", 0.0678, 0.5123, 0.1797], ["C", "2i", 0.0749, 0.4892, 0.0408], ["C", "2i", 0.0995, 0.3439, 0.3103], ["C", "2i", 0.1685, 0.7638, 0.092], ["C", "2i", 0.169, 0.0446, 0.5622], ["C", "2i", 0.1996, 0.5958, 0.1947], ["C", "2i", 0.2324, 0.1788, 0.3236], ["C", "2i", 0.2677, 0.0289, 0.4492], ["C", "2i", 0.2849, 0.8454, 0.1006], ["C", "2i", 0.3512, 0.5102, 0.3068], ["C", "2i", 0.4351, 0.7566, 0.2139], ["C", "2i", 0.4699, 0.5895, 0.3167], ["H", "2i", 0.0454, 0.7834, 0.3608], ["H", "2i", 0.0541, 0.8307, 0.0017], ["H", "2i", 0.0788, 0.3929, 0.828], ["H", "2i", 0.1039, 0.5164, 0.5847], ["H", "2i", 0.2632, 0.974, 0.0192], ["H", "2i", 0.3127, 0.1654, 0.2369], ["H", "2i", 0.3728, 0.9013, 0.4593], ["H", "2i", 0.3793, 0.3791, 0.3869], ["H", "2i", 0.4099, 0.4797, 0.5976], ["Cl", "2i", 0.2209, 0.8587, 0.7219], ["Cl", "2i", 0.2991, 0.427, 0.9854], ["Cl", "2i", 0.4138, 0.146, 0.7745]], "relaxed_in": "r²SCAN+rVV10", "starting_structure": "a measured one from the Crystallography Open Database"}, "values": {"sites": {"C1": {"Vzz_1e21_V_per_m2": 2.71, "asymmetry": 0.13}, "C2": {"Vzz_1e21_V_per_m2": 2.49, "asymmetry": 0.21}, "C3": {"Vzz_1e21_V_per_m2": -1.18, "asymmetry": 0.74}, "C4": {"Vzz_1e21_V_per_m2": 3.13, "asymmetry": 0.73}, "C5": {"Vzz_1e21_V_per_m2": 2.25, "asymmetry": 0.67}, "C6": {"Vzz_1e21_V_per_m2": 2.78, "asymmetry": 0.07}, "C7": {"Vzz_1e21_V_per_m2": -3.54, "asymmetry": 0.65}, "C8": {"Vzz_1e21_V_per_m2": 2.47, "asymmetry": 0.58}, "C9": {"Vzz_1e21_V_per_m2": 2.94, "asymmetry": 0.04}, "C10": {"Vzz_1e21_V_per_m2": 2.52, "asymmetry": 0.22}, "C11": {"Vzz_1e21_V_per_m2": 2.59, "asymmetry": 0.23}, "C12": {"Vzz_1e21_V_per_m2": 2.87, "asymmetry": 0.03}, "C13": {"Vzz_1e21_V_per_m2": -3.59, "asymmetry": 0.73}, "C14": {"Vzz_1e21_V_per_m2": 2.54, "asymmetry": 0.21}, "H1": {"Vzz_1e21_V_per_m2": 2.86, "asymmetry": 0.07, "isotope": "2H", "quadrupole_coupling_size_MHz": 0.198, "highest_NQR_line_MHz": 0.152}, "H2": {"Vzz_1e21_V_per_m2": 2.84, "asymmetry": 0.06, "isotope": "2H", "quadrupole_coupling_size_MHz": 0.196, "highest_NQR_line_MHz": 0.151}, "H3": {"Vzz_1e21_V_per_m2": 2.6, "asymmetry": 0.02, "isotope": "2H", "quadrupole_coupling_size_MHz": 0.18, "highest_NQR_line_MHz": 0.136}, "H4": {"Vzz_1e21_V_per_m2": 2.84, "asymmetry": 0.07, "isotope": "2H", "quadrupole_coupling_size_MHz": 0.196, "highest_NQR_line_MHz": 0.15}, "H5": {"Vzz_1e21_V_per_m2": 2.88, "asymmetry": 0.06, "isotope": "2H", "quadrupole_coupling_size_MHz": 0.199, "highest_NQR_line_MHz": 0.152}, "H6": {"Vzz_1e21_V_per_m2": 2.84, "asymmetry": 0.07, "isotope": "2H", "quadrupole_coupling_size_MHz": 0.196, "highest_NQR_line_MHz": 0.151}, "H7": {"Vzz_1e21_V_per_m2": 2.92, "asymmetry": 0.07, "isotope": "2H", "quadrupole_coupling_size_MHz": 0.202, "highest_NQR_line_MHz": 0.155}, "H8": {"Vzz_1e21_V_per_m2": 2.87, "asymmetry": 0.07, "isotope": "2H", "quadrupole_coupling_size_MHz": 0.198, "highest_NQR_line_MHz": 0.152}, "H9": {"Vzz_1e21_V_per_m2": 2.9, "asymmetry": 0.07, "isotope": "2H", "quadrupole_coupling_size_MHz": 0.201, "highest_NQR_line_MHz": 0.154}, "Cl1": {"Vzz_1e21_V_per_m2": 34.9, "asymmetry": 0.11, "Vzz_axis": "towards a neighbouring C", "isotope": "35Cl", "quadrupole_coupling_size_MHz": 69.0, "highest_NQR_line_MHz": 34.6}, "Cl2": {"Vzz_1e21_V_per_m2": 35.6, "asymmetry": 0.16, "Vzz_axis": "towards a neighbouring C", "isotope": "35Cl", "quadrupole_coupling_size_MHz": 70.4, "highest_NQR_line_MHz": 35.4}, "Cl3": {"Vzz_1e21_V_per_m2": 34.5, "asymmetry": 0.12, "Vzz_axis": "towards a neighbouring C", "isotope": "35Cl", "quadrupole_coupling_size_MHz": 68.1, "highest_NQR_line_MHz": 34.1}}}, "ground_state": {"method": "r²SCAN+rVV10", "program": "dft", "energy_above_hull_meV_per_atom": 193, "magnetic_order": "none"}, "notes_on_the_results": {"notes": ["By Löwdin's projections, Cl1's p orbital along the axis of Vzz holds 1.27 electrons, and the two across it 1.94 each on average; Cl2's p orbital along the axis of Vzz holds 1.27 electrons, and the two across it 1.93 each on average; Cl3's p orbital along the axis of Vzz holds 1.28 electrons, and the two across it 1.94 each on average. These counts move charge from anions to cations, so they compare only between sites with like neighbours, and to about 0.03 electron. In our tests such counts followed large changes of a gradient, but not always those of about 10%."]}, "run_times": {"this_property": ["r²SCAN+rVV10 single point with electric field gradients (52 atoms, 80 k-points): 21 s on 16 vCPUs (AMD EPYC).", "r²SCAN+rVV10 single point (52 atoms, 80 k-points): 34 s on 16 vCPUs (AMD EPYC).", "Together these used 15 vCPU-minutes."]}}